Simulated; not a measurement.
{"formula": "Sc5NbGa6", "space_group": "C2/m", "property": "electric field gradients and quadrupole couplings", "method": {"name": "r²SCAN", "program": "dft", "known_error": "In our tests on 74 crystals, none a known magnet or with a U, 83 quadrupole couplings lay typically 10% from the measured ones, but small ones can be far off, and in four salts with nearly degenerate d orbitals Fe's Mössbauer splittings were mostly 1.6 to 3 times too large."}, "notes": ["The gradients are for atoms at rest. Vzz is the tensor's principal value of largest size. A coupling is the size of eQVzz/h, for the isotope's tabulated quadrupole moment Q (Stone, IAEA, INDC(NDS)-0833, 2021). A site's number counts its element's sites in the structure's order.", "The gradients are those of the magnetic state, whose order, uneven filling of the orbitals or slight distortion can give a site a gradient or an asymmetry that the structure's symmetry forbids. Where it makes a site's atoms differ, the largest is given. An NQR line leaves out the hyperfine field of that order, which would split it."], "caution": "Some of these results are doubtful; see the notes after them.", "structure": {"cell": {"a": 14.512, "b": 6.015, "c": 4.984, "beta": 94.26}, "sites": [["Sc", "2a", 0, 0, 0], ["Sc", "4i", 0.1691, 0, 0.6843], ["Sc", "4i", 0.332, 0, 0.319], ["Nb", "2b", 0, 0.5, 0], ["Ga", "4h", 0, 0.2594, 0.5], ["Ga", "8j", 0.16, 0.2553, 0.1828]], "relaxed_in": "r²SCAN", "starting_structure": "a calculated one from the Alexandria database"}, "values": {"sites": {"Sc1": {"Vzz_1e21_V_per_m2": -3.44, "asymmetry": 0.48, "isotope": "45Sc", "quadrupole_coupling_size_MHz": 18.3, "highest_NQR_line_MHz": 3.82}, "Sc2": {"Vzz_1e21_V_per_m2": -0.09, "asymmetry": 0.78, "isotope": "45Sc", "quadrupole_coupling_size_MHz": 0.475, "highest_NQR_line_MHz": 0.095}, "Sc3": {"Vzz_1e21_V_per_m2": -1.76, "asymmetry": 0.16, "isotope": "45Sc", "quadrupole_coupling_size_MHz": 9.39, "highest_NQR_line_MHz": 2.01}, "Nb": {"Vzz_1e21_V_per_m2": 3.44, "asymmetry": 0.35, "isotope": "93Nb", "quadrupole_coupling_size_MHz": 26.6, "highest_NQR_line_MHz": 4.39}, "Ga1": {"Vzz_1e21_V_per_m2": -7.93, "asymmetry": 0.06, "Vzz_axis": "at 41° to its shortest bond (to Nb)", "isotope": "69Ga", "quadrupole_coupling_size_MHz": 32.8, "highest_NQR_line_MHz": 16.4}, "Ga2": {"Vzz_1e21_V_per_m2": -8.3, "asymmetry": 0.12, "Vzz_axis": "at 42° to its shortest bond (to Nb)", "isotope": "69Ga", "quadrupole_coupling_size_MHz": 34.3, "highest_NQR_line_MHz": 17.2}}}, "ground_state": {"method": "r²SCAN", "program": "dft", "energy_above_hull_meV_per_atom": 84, "magnetic_order": "antiferromagnetic", "kind_of_order_is_decided_in_this_method": false}, "notes_on_the_results": {"notes": ["By Löwdin's projections, Ga1's p orbital along the axis of Vzz holds 0.96 electrons, and the two across it 0.74 each on average; Ga2's p orbital along the axis of Vzz holds 0.98 electrons, and the two across it 0.76 each on average. These counts move charge from anions to cations, so they compare only between sites with like neighbours, and to about 0.03 electron. In our tests such counts followed large changes of a gradient, but not always those of about 10%.", "At Sc1, Sc2, Sc3 and Nb, a coarser mesh of k-points may change the gradient by up to a quarter, or by 0.04 × 10²¹ V/m² where it is small.", "The remaining notes are on the crystal's structure and ground state.", "The magnetic order is undecided, since the lowest states are too close to rank with confidence. DFT often gives a metal weak moments that the real one lacks, so this one's may not be real."]}, "run_times": {"this_property": ["r²SCAN single point with electric field gradients, 2 runs (24 atoms, spin-polarised): 2.6 min (225 k-points) and 3.1 min (525 k-points) on 16 vCPUs (AMD EPYC).", "r²SCAN single point (24 atoms, 240 k-points, spin-polarised): 3.1 min on 16 vCPUs (AMD EPYC).", "Together these used 2.4 vCPU-hours."]}}